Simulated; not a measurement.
{"formula": "Bi3InSn2Se8", "space_group": "C2/m", "property": "band gap", "method": {"name": "HSE06, without phonons or spin–orbit coupling, but for the values that name the coupling", "program": "dft", "known_error": "In our tests on 56 compounds of Tl, Pb or Bi, HSE06 without spin–orbit coupling missed the measured gap by 0.5 eV on average, and was usually too wide."}, "notes": ["HSE06's band edges were sought on its k-mesh, at points where the ground state's bands lie at or near their edges, and where its own levels pointed to a narrower gap. So a place that symmetry doesn't fix is usually taken from those bands, and is only rough.", "The change that spin–orbit coupling makes to the gap is from HSE06 made self-consistent with it.", "The gap with the coupling is the one to compare with measurement.", "In our tests on 16 gaps under 4 eV, HSE06 with the coupling was 0.2 eV narrower than measured on average, and it can be 1 eV narrower in an ionic crystal.", "Coordinates of k are in the reciprocal axes of the conventional cell."], "caution": "Some of these results are doubtful; see the notes after them.", "values": {"band_gap_eV": 0.65, "gap_type": "indirect", "valence_top_at": "near k = (0.67, 0, −0.34)", "conduction_bottom_at": "zone-boundary point k = (1, 0, 0)", "least_direct_gap_eV": 0.74, "least_direct_gap_at": "zone-boundary point k = (1, 0, −0.5)", "band_gap_with_spin_orbit_eV": 0.09, "least_direct_gap_with_spin_orbit_eV": 0.17}, "structure": {"cell": {"a": 13.636, "b": 4.123, "c": 15.429, "beta": 114.09}, "sites": [["Bi", "2a", 0, 0, 0], ["Bi", "4i", 0.3495, 0, 0.1396], ["In", "2d", 0, 0.5, 0.5], ["Sn", "4i", 0.2819, 0, 0.6428], ["Se", "4i", 0.0028, 0, 0.1918], ["Se", "4i", 0.1184, 0, 0.4648], ["Se", "4i", 0.3354, 0, 0.9365], ["Se", "4i", 0.3397, 0, 0.3209]], "relaxed_in": "r²SCAN+rVV10", "starting_structure": "a calculated one from the Open Quantum Materials Database"}, "ground_state": {"method": "r²SCAN+rVV10", "program": "dft", "energy_above_hull_meV_per_atom": 8, "band_gap_eV": 0.47, "band_gap_with_spin_orbit_eV": 0.0, "magnetic_order": "none"}, "notes_on_the_results": {"notes": ["At their nearest, the two edges' k-points lie 0.27 Å⁻¹ apart.", "In so narrow a gap the coupling may have inverted the bands, which this calculation doesn't check."]}, "run_times": {"this_property": ["HSE06 single point with band energies (14 atoms, 40 k-points, bands at 4 k-points): 55 s on 32 vCPUs (Intel Xeon).", "HSE06 single point with band energies, 2 runs (14 atoms): 19 s (15 k-points, bands at 4 k-points) and 49 s (25 k-points, bands at 5 k-points) on 16 vCPUs (AMD EPYC).", "HSE06+SOC single point with band energies, 5 runs (14 atoms, 25 k-points): from 4.2 min (bands at 5 k-points) to 6.9 min (bands at 11 k-points) on 16 vCPUs, summing to 27 min.", "Together these used 8.1 vCPU-hours."]}}